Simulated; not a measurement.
{"guest": "S", "face": "Al(111)", "about": "S in place of Al, from the face inwards. That bears on whether it gathers at the face of a growing film of Al, or is buried in it.", "method": "Plane-wave PAW DFT in VASP 6.6.1, with its usual datasets at 450 eV. rev-vdW-DF2 made the structures, from the proposals of the learned potential PET-MAD. RPBE, BEEF-vdW and r²SCAN+rVV10 are single points on those, with all lengths scaled to each one's own lattice. The face is an ideal one, in a small cell with no other defect, and energies are electronic unless they say otherwise. The slab is Al42, 11.7 Å thick with its lowest 14 atoms held, in a cell of 0.49 nm² by 25.2 Å. Its k-mesh is 3×3 for structures and 7×7 for energies, which are extrapolated from a Gaussian smearing of 0.2 eV, and have a dipole correction. The slab's runs have no spin, and each state was tested for a magnet from one start in rev-vdW-DF2. Against rev-vdW-DF2's, lengths are +0.6% in RPBE, -0.4% in BEEF-vdW, -1.3% in r²SCAN+rVV10. The guest is counted from H2S less H2, in the gas, and the atom that it replaces from solid Al.", "search": "One Al atom was replaced in each of 3 of its planes. At each site, PET-MAD relaxed 32 starts up to 1.5 Å off the site, and DFT the lowest one or two that stayed within 2.4 Å of it and left the other atoms on theirs. Any structure in which whole planes of the film had slid was set aside, even if lower, since these values are for the unfaulted film. The guest may be lower between the atoms, on top of the face, or where a neighbour has filled the site, none of which is sought here, and nor is any barrier.", "known_errors": ["Our check against measurements, mostly quoted ones, had only lone atoms in pure metals, with no halogen and only two on a lattice site. It added the interstitials' zero-point energies. For the deepest H's energy against the enthalpy of solution in the bulk, in 14 cases (H), rev-vdW-DF2 was off by a mean 0.11 eV (24% of their mean size), and by 21% in the changes between them, which met our mark. The first figure is 42% in RPBE, 52% in BEEF-vdW and 23% in r²SCAN+rVV10. For the face's state against the deepest, beside the enthalpy of segregation, in 15 cases (C, S, Si and H), rev-vdW-DF2 was off by a mean 0.29 eV (23% of their mean size), and by 56% in the changes between them, which missed our mark. The first figure is 25% in RPBE, 25% in BEEF-vdW and 30% in r²SCAN+rVV10. Those on a lattice site were off by 0.70 eV (50%) and 0.75 eV (79%), against measurements that we had marked beforehand as weak.", "In random samples, the differences between a case's states and tops moved by a mean 0.01 eV (1% of their mean size) and at most 0.10 eV, in 174 cases, with two more k-points each way in rev-vdW-DF2. Lone atoms' formation energies then moved by a mean 0.01 eV (1% of their mean size) and at most 0.14 eV, in 171 cases. The Bader charges' grid wasn't tested.", "Our DFT code, a second code with its own datasets, differed on the energies between states and tops by a mean 0.02 eV (1% of their mean size) and at most 0.14 eV, in 122 cases, and in r²SCAN+rVV10 by a mean 0.02 eV (1% of their mean size) and at most 0.15 eV, in 122 cases. It didn't repeat the formation energies.", "On lattice sites, a larger slab moved those differences in rev-vdW-DF2 by a mean 0.11 eV (13% of their mean size) and at most 0.53 eV, in 18 cases, and the formation energies by a mean 0.09 eV (5% of their mean size) and at most 0.59 eV, in 20 cases.", "Between the atoms, a larger slab moved those differences in rev-vdW-DF2 by a mean 0.08 eV (4% of their mean size) and at most 0.37 eV, in 9 cases, and the formation energies by a mean 0.05 eV (4% of their mean size) and at most 0.20 eV, in 9 cases.", "With three times the starts, on the same potential, 1 of 119 states and 1 of 15 tops were new or over 0.05 eV lower."], "sites": [{"site_under_the_outermost_atoms_Å": 0.0, "the_guest_lies": "beside or over the vacancy, rather than in it", "formation_energy_eV": {"rev-vdW-DF2": -1.15, "RPBE": -0.63, "BEEF-vdW": -0.92, "r²SCAN+rVV10": -0.81, "range": "0.52 eV, 59% of their mean size", "signs": "agree"}, "energy_over_that_at_4.7_Å_eV": {"rev-vdW-DF2": -1.29, "RPBE": -1.49, "BEEF-vdW": -1.52, "r²SCAN+rVV10": -1.53, "range": "0.24 eV, 16% of their mean size", "signs": "agree"}, "in_rev-vdW-DF2": {"move_off_the_site_Å": 2.37, "height_over_the_clean_face's_outermost_atoms_Å": 1.45, "nearest_neighbours_Å": {"Al": [2.33, 2.35, 2.37]}, "bader_charge_e": -1.54, "largest_move_of_a_film_atom_Å": 0.98, "it_and_its_neighbours_Å": "S 0.00 0.00 1.45; Al 0.58 1.87 0.20; Al -1.87 0.09 0.04; Al 1.68 -0.86 0.03"}}, {"site_under_the_outermost_atoms_Å": 2.4, "the_guest_lies": "beside or over the vacancy, rather than in it", "formation_energy_eV": {"rev-vdW-DF2": -0.12, "RPBE": 0.63, "BEEF-vdW": 0.34, "r²SCAN+rVV10": 0.48, "range": "0.75 eV, 191% of their mean size", "signs": "differ"}, "energy_over_that_at_4.7_Å_eV": {"rev-vdW-DF2": -0.27, "RPBE": -0.23, "BEEF-vdW": -0.25, "r²SCAN+rVV10": -0.24, "range": "0.04 eV, 16% of their mean size", "signs": "agree"}, "in_rev-vdW-DF2": {"move_off_the_site_Å": 1.1, "height_over_the_clean_face's_outermost_atoms_Å": -1.73, "nearest_neighbours_Å": {"Al": [2.38, 2.39, 2.39]}, "bader_charge_e": -1.6, "largest_move_of_a_film_atom_Å": 0.61, "it_and_its_neighbours_Å": "S 0.00 0.00 -1.73; Al 0.86 2.09 -2.47; Al -0.21 0.56 0.57; Al -2.01 1.06 -2.47"}}, {"site_under_the_outermost_atoms_Å": 4.7, "the_guest_lies": "in the site", "formation_energy_eV": {"rev-vdW-DF2": 0.14, "RPBE": 0.86, "BEEF-vdW": 0.6, "r²SCAN+rVV10": 0.72, "range": "0.72 eV, 124% of their mean size", "signs": "agree"}, "in_rev-vdW-DF2": {"move_off_the_site_Å": 0.72, "height_over_the_clean_face's_outermost_atoms_Å": -3.98, "nearest_neighbours_Å": {"Al": [2.4, 2.41, 2.41]}, "bader_charge_e": -1.64, "largest_move_of_a_film_atom_Å": 0.14, "it_and_its_neighbours_Å": "S 0.00 0.00 -3.98; Al -0.58 1.68 -2.36; Al -1.16 -1.34 -2.35; Al 1.75 -0.34 -2.35"}}], "doubts": ["Some of these results are doubtful; see the notes after them."], "notes_on_the_results": {"doubts": ["The state at 0.0 Å isn't the lowest that was found. A structure with the guest over 2.4 Å from the site lies 0.25 eV lower, in rev-vdW-DF2 on the structures' mesh, and such structures weren't sought for themselves."]}, "run_times": ["rev-vdW-DF2 single points on a crystal at several volumes in VASP (1 atoms): 364 s on 16 vCPUs (AMD EPYC).", "RPBE single points on a crystal at several volumes in VASP (1 atoms): 19 s on 16 vCPUs (AMD EPYC).", "BEEF-vdW single points on a crystal at several volumes in VASP (1 atoms): 347 s on 16 vCPUs (AMD EPYC).", "r²SCAN+rVV10 single points on a crystal at several volumes in VASP (1 atoms): 100 s on 16 vCPUs (AMD EPYC).", "a search with the learned potential PET-MAD, 4 runs (42 atoms): 40 to 93 s each on 16 vCPUs (AMD EPYC).", "rev-vdW-DF2 relaxation of a slab in VASP, with the learned potential PET-MAD choosing the steps, 7 runs (42 atoms): 131 to 358 s each on 16 vCPUs (AMD EPYC, Intel Xeon).", "rev-vdW-DF2 single point on a slab in VASP, with Bader's charges by critic2, 4 runs (42 atoms): 316 to 492 s each on 16 vCPUs (AMD EPYC, Intel Xeon).", "RPBE, BEEF-vdW and r²SCAN+rVV10 single points on a slab in VASP, 4 runs (42 atoms): 990 to 1,509 s each on 16 vCPUs (AMD EPYC).", "rev-vdW-DF2 test for spin in VASP, 4 runs (42 atoms): 371 to 642 s each on 16 vCPUs (AMD EPYC).", "rev-vdW-DF2 relaxation of a molecule, and its single points in four functionals, in VASP, 2 runs (2 to 3 atoms): 132 to 206 s each on 16 vCPUs (AMD EPYC)."]}